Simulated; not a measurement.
{"step": "CH3NH* → CH3N* + H*", "face": "θ-CuAl₂(101)", "about": "Part of a network of reactions for the thermal atomic layer deposition of CuAl2 on itself. The slab was cut from the crystal at rev-vdW-DF2's lattice (a = 6.044, c = 4.870 Å), and is 6.3 Å thick, with its lowest 42% of atoms held and Al and Cu outermost. In rev-vdW-DF2 its surface energy is 20% above that of the lowest face that was tried, (001), at chemical potentials midway between those of the film's equilibria with its two neighbouring solids. In rev-vdW-DF2's tests of this slab with Cl, CO and an adatom, a finer k-mesh than the energies' moved an energy of adsorption by up to 0.03 eV (2.5%), a wider cell (where the site was the same) by 0.01 eV (1.1%), and more held layers by 0.11 eV (10.4%), where the percentages are of those energies' mean size. By rev-vdW-DF2's static energies this ending would take up more Al even at the film's Al-poor limit, so a lone fragment here binds to a face that would probably be partly covered. The film is taken to be this form of the crystal, though it may grow in another, or be amorphous.", "method": "Plane-wave PAW DFT in our DFT code. rev-vdW-DF2 made the structures and vibrations, from starts that learned potentials proposed, and r²SCAN+rVV10, optB88-vdW and RPBE are single points on those structures. optB88-vdW is close kin to rev-vdW-DF2, so their agreement shows little, and RPBE has no dispersion, so it binds large fragments too weakly. A star marks what is adsorbed. Each fragment is alone in its cell on a clean face, where a film that grows is crowded and rough. Energies are electronic, with no zero-point energy unless they say so. The slab is Al48Cu24, with its lowest 30 atoms held, in a cell of 1.41 nm² by 22.5 Å, with a dipole correction. Its k-mesh is 2×2 shifted for structures and 3×3 shifted for energies, which are extrapolated from a Gaussian smearing of 0.2 eV. Each energy had a search for lower electronic states. rev-vdW-DF2's also tested for a magnet, and the other methods have spin only where it found one. Wavenumbers are with the slab held still, so by the reduced mass the stretch of a bond to one of its atoms is too low, by up to about half where that atom is much the lighter. Reactants and products are each at their lowest found, and apart, from runs that aren't among those timed here. Atoms count as bonded within 1.22 times the sum of their covalent radii plus 0.1 Å, and hollows of different stacking aren't told apart.", "search": "The learned potential PET-MAD began 18 scans and 40 guesses with the bonds half made, and refined the lowest, which it also tried at 24 other places. Another learned potential climbed from 32 copies of the lowest tops. DFT tried 3 of the lowest paths, and a lower one may exist. Moves between sites and conformers are taken to be faster than the step. One calculator jumped between all these structures, which is the likely cause of any warning on its trajectory's energy.", "known_errors": ["Against 15 barriers of small molecules on Ru, Rh, Ir and NiAl, derived from measurements (three are those of functionals that match molecular beams, one of them RPBE), the mean absolute error was 0.41 eV (46% of the mean size) in rev-vdW-DF2, 0.50 (55%) in r²SCAN+rVV10, 0.35 (39%) in optB88-vdW and 0.16 (18%) in RPBE. On average rev-vdW-DF2 put the 7 from the gas 0.56 eV (77%) too low, the 5 splittings on the surface 0.29 eV (31%) too low and the 3 recombinations 0.28 eV (22%) too high. In rev-vdW-DF2, 29 differences between them of over 0.2 eV (0.87 on average) were 58% off, and 86% had the right sign. So rev-vdW-DF2 missed our pass mark (0.2 eV and 25%, with differences under 50% off and 85% right in sign). RPBE met it. Trends between faces are barely tested. No measured case had a halogen, a precursor or a large ligand, or was on Mo or a silicide.", "A random 162 steps were searched again on PET-MAD alone, about three times as hard and from another seed. In rev-vdW-DF2 its top was over 0.1 eV lower (about 14% of a typical barrier) in 24, and that much higher in 11. Only 10 of the lower ones were converged saddles that lead to the products, and those were at most 0.5 eV lower.", "As a test of the program alone, VASP made r²SCAN+rVV10 single points on the same structures for 1099 steps of smaller fragments without spin. Its barriers differed from our DFT code's by a mean 0.004 eV (0.6% of their mean size), and by at most 0.03."], "outcome": "The top is a saddle that was converged on DFT's forces, with a negative curvature along its mode. DFT relaxations from its two sides gave the structures before and after it. Those could stop at 0.05 eV/Å, so either may be a shelf and no true minimum.", "top_above_the_reactants_eV": {"rev-vdW-DF2": 1.33, "r²SCAN+rVV10": 1.58, "optB88-vdW": 1.34, "RPBE": 1.42, "range": "0.25 eV, 18% of their mean size (0.25 eV without RPBE)"}, "reaction_energy_eV": {"rev-vdW-DF2": 0.04, "r²SCAN+rVV10": 0.1, "optB88-vdW": -0.02, "RPBE": 0.1, "range": "0.12 eV, of values near zero (0.12 eV without RPBE)", "signs": "too near zero to tell"}, "rates": {"about": "By transition-state theory, at kT/h over the highest in free energy of the top and the two sides, with no tunnelling, diffusion or count of equivalent paths. Where two fragments meet, a constant is per site, and is to be multiplied by both coverages. The adsorbate's atoms vibrate harmonically on a rigid slab, with imaginary modes and those under 50 cm⁻¹ raised to that, which understates the entropy of what is loosely bound.", "°C": [200, 300, 400], "forward": {"rev-vdW-DF2_zero_point_change_to_the_top_eV": -0.23, "rev-vdW-DF2_prefactor_over_the_top_at_300_°C_per_s": "8.3e+12", "log10_rate_constant_per_s": {"rev-vdW-DF2": [1.1, 3.3, 4.8], "r²SCAN+rVV10": [-1.5, 1.1, 2.9], "optB88-vdW": [1.1, 3.2, 4.7], "RPBE": [0.2, 2.5, 4.1], "range": [2.6, 2.2, 1.9], "range_without_RPBE": [2.6, 2.2, 1.9]}}, "backward": {"rev-vdW-DF2_zero_point_change_to_the_top_eV": -0.08, "rev-vdW-DF2_prefactor_over_the_top_at_300_°C_per_s": "1.4e+13", "log10_rate_constant_per_s": {"rev-vdW-DF2": [0.1, 2.5, 4.1], "r²SCAN+rVV10": [-1.9, 0.8, 2.7], "optB88-vdW": [-0.5, 1.9, 3.6], "RPBE": [-0.1, 2.2, 3.9], "range": [2.0, 1.7, 1.4], "range_without_RPBE": [2.0, 1.7, 1.4]}}}, "in_rev-vdW-DF2": {"apart": {"CH3NH*": "N to 1 Al and 1 Cu", "CH3N*": "N to 2 Al and 1 Cu", "H*": "H to 1 Al and 1 Cu"}, "along_the_path": {"before": {"eV_against_the_top_on_the_structures_mesh": -1.14, "parting_N5–H6_Å": 1.03, "bonded": "N to 2 Al"}, "top": {"eV_against_the_top_on_the_structures_mesh": 0.0, "parting_N5–H6_Å": 1.56, "bonded": "N to 2 Al; H to 1 Al and 1 Cu"}, "after": {"eV_against_the_top_on_the_structures_mesh": -1.24, "parting_N5–H6_Å": 3.75, "bonded": "N to 2 Al and 1 Cu; H to 1 Al and 1 Cu"}}, "at_the_top": {"bonds_to_the_slab_Å": {"N5–Al(s)": [1.89, 1.95], "H6–Cu(s)": [1.75], "H6–Al(s)": [2.01]}, "own_bonds_Å": {"C1–H2": 1.1, "C1–H3": 1.1, "C1–H4": 1.1, "C1–N5": 1.47}, "bader_charge_e": -1.31, "bader_charges_e": {"C1": 0.32, "H2": 0.01, "H3": 0.0, "H4": 0.01, "N5": -1.61, "H6": -0.04}, "work_function_eV": {"clean": 4.6, "with_it": 4.37}, "d_band_centre_of_the_bonded_atoms_when_clean_eV": -3.3, "largest_move_of_a_slab_atom_Å": 0.62, "wavenumbers_cm-1": "1111i 102 125 154 288 350 477 697 888 1030 1080 1110 1391 1434 1442 2898 2958 2978", "structure_Å": "C1 0.00 0.00 2.41; H2 1.02 0.33 2.68; H3 -0.72 0.64 2.95; H4 -0.13 -1.03 2.77; N5 -0.19 0.08 0.96; H6 0.73 1.25 0.51; Al(s) 1.06 -0.50 -0.42; Al(s) -1.76 0.49 -0.01; Cu(s) 2.18 1.85 -0.27"}}, "run_times": ["a search for a fragment's poses with the learned potential PET-MAD (78 atoms): 210 s on 16 vCPUs (AMD EPYC).", "a search for a step's saddles with the learned potential PET-MAD (78 atoms): 1,078 s on 16 vCPUs (AMD EPYC).", "rev-vdW-DF2 search for a saddle and its ends in our DFT code, with the learned potential PET-MAD choosing the steps (78 atoms): 502 s on 16 vCPUs (AMD EPYC).", "rev-vdW-DF2 relaxation of a slab in our DFT code (72 atoms): 53 s on 16 vCPUs (Intel Xeon).", "rev-vdW-DF2 single point on a slab in our DFT code, with a search for lower electronic states, 3 runs (72 to 78 atoms): 18 to 498 s each on 16 vCPUs (AMD EPYC, Intel Xeon).", "r²SCAN+rVV10 single point on a slab in our DFT code, with a search for lower electronic states, 2 runs (72 to 78 atoms): 152 to 173 s each on 16 vCPUs (Intel Xeon).", "optB88-vdW single point on a slab in our DFT code, with a search for lower electronic states, 2 runs (72 to 78 atoms): 28 to 46 s each on 16 vCPUs (AMD EPYC).", "RPBE single point on a slab in our DFT code, with a search for lower electronic states, 2 runs (72 to 78 atoms): 21 to 39 s each on 16 vCPUs (AMD EPYC).", "searches for saddles and their ends with a learned potential, and not DFT (78 atoms): 16 s on one shared H100.", "rev-vdW-DF2 force constants of an adsorbate by finite differences in our DFT code (78 atoms): 594 s on 16 vCPUs (AMD EPYC)."]}